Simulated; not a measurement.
{"formula": "Pt2Cu", "space_group": "Cmcm", "property": "electric field gradients and quadrupole couplings", "method": {"name": "r²SCAN", "program": "dft", "known_error": "These runs use's own PAW data, which differ from the ground state's."}, "notes": ["The gradients are for atoms at rest. Vzz is the tensor's principal value of largest size. A coupling is the size of eQVzz/h, for the isotope's tabulated quadrupole moment Q (Stone, IAEA, INDC(NDS)-0833, 2021). A site's number counts its element's sites in the structure's order.", "Spin–orbit coupling is left out, which can move the gradients at and beside Pt. In our tests it moved some heavy elements' by next to nothing, and Bi's in Bi₂Se₃ by over half."], "caution": "Some of these results are doubtful; see the notes after them.", "structure": {"cell": {"a": 3.79, "b": 11.561, "c": 3.877}, "sites": [["Pt", "4c", 0, 0.0788, 0.25], ["Pt", "4c", 0, 0.7539, 0.25], ["Cu", "4c", 0, 0.4184, 0.25]], "relaxed_in": "r²SCAN", "starting_structure": "a calculated one from the Alexandria database"}, "values": {"sites": {"Pt1": {"Vzz_1e21_V_per_m2": 2.1, "asymmetry": 0.53, "Vzz_axis": "along c"}, "Pt2": {"Vzz_1e21_V_per_m2": -1.33, "asymmetry": 0.44, "Vzz_axis": "along a"}, "Cu": {"Vzz_1e21_V_per_m2": 1.15, "asymmetry": 0.06, "isotope": "63Cu", "quadrupole_coupling_size_MHz": 6.13, "highest_NQR_line_MHz": 3.07}}}, "ground_state": {"method": "r²SCAN", "program": "dft", "energy_above_hull_meV_per_atom": 27, "magnetic_order": "none"}, "notes_on_the_results": {"notes": ["At Pt1, a coarser mesh of k-points changes the gradient by 10%.", "At Pt2, a coarser mesh of k-points changes the gradient by 13%.", "By Löwdin's projections in the DFT code, Pt1's d orbitals hold 9.05 electrons, and dxy + dx²−y² − (dxz + dyz)/2 − dz² is +0.09, with z along the axis of Vzz; Pt2's d orbitals hold 9.03 electrons, and dxy + dx²−y² − (dxz + dyz)/2 − dz² is +0.01, with z along the axis of Vzz. These counts move charge from anions to cations, so they compare only between sites with like neighbours, and to about 0.03 electron. A positive imbalance makes Vzz more positive, but uneven p orbitals, which aren't counted, often outweigh it.", "The gradient at Pt1 and Pt2 is what is left of large parts that cancel.", "At Cu, a coarser mesh of k-points may change the gradient by up to a quarter, or by 0.04 × 10²¹ V/m² where it is small.", "We haven't compared a gradient at Pt1 and Pt2 with measurement, so the known error doesn't cover it."]}, "run_times": {"this_property": ["r²SCAN single point with electric field gradients (6 atoms, 4,500 k-points): 74 s on 4 vCPUs (Intel Xeon).", "r²SCAN single point with electric field gradients on a coarser k-mesh as a check (6 atoms, 2,112 k-points): 32 s on 4 vCPUs (Intel Xeon).", "r²SCAN single point (6 atoms, 972 k-points): 36 s on 4 vCPUs (Intel Xeon).", "Together these used 9.5 vCPU-minutes."]}}